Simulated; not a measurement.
{"formula": "RbHgClF2", "space_group": "P4/mmm", "property": "band gap", "method": {"name": "HSE06, without phonons or spin–orbit coupling, but for the values that name the coupling", "program": "dft", "known_error": "In our tests on 150 semiconductors to which it gave 1 to 4 eV, HSE06 missed the measured gap by 0.3 eV on average, and was up to about 1 eV too narrow in ionic ones."}, "notes": ["The change that spin–orbit coupling makes to the gap is from HSE06 made self-consistent with it.", "In our tests on 16 gaps under 4 eV, HSE06 with the coupling was 0.2 eV narrower than measured on average, and it can be 1 eV narrower in an ionic crystal."], "values": {"band_gap_eV": 1.68, "gap_type": "indirect", "valence_top_at": "A", "conduction_bottom_at": "Γ", "least_direct_gap_eV": 3.71, "least_direct_gap_at": "Γ", "band_gap_with_spin_orbit_eV": 1.6, "least_direct_gap_with_spin_orbit_eV": 3.67}, "structure": {"cell": {"a": 4.612, "c": 5.192}, "sites": [["Rb", "1a", 0, 0, 0], ["Hg", "1d", 0.5, 0.5, 0.5], ["Cl", "1c", 0.5, 0.5, 0], ["F", "2e", 0, 0.5, 0.5]], "relaxed_in": "r²SCAN", "starting_structure": "a calculated one from the Alexandria database"}, "ground_state": {"method": "r²SCAN", "program": "dft", "energy_above_hull_meV_per_atom": 61, "band_gap_eV": 0.76, "band_gap_with_spin_orbit_eV": 0.67, "magnetic_order": "none"}, "run_times": {"this_property": ["HSE06 single point with band energies (5 atoms, 128 k-points, bands at 2 k-points): 11 s on 16 vCPUs (Intel Xeon).", "HSE06 single point (5 atoms, 32 k-points): 7 s on 16 vCPUs (Intel Xeon).", "HSE06+SOC single point (5 atoms, 32 k-points): 24 s on 16 vCPUs (Intel Xeon).", "Together these used 11 vCPU-minutes."]}}